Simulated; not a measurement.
{"formula": "RhGeS", "space_group": "P2_1", "property": "electronic permittivity and Born charges", "method": {"name": "HSE06 perturbation theory, with the ions held, on the structure from r²SCAN", "program": "dft", "known_error": "In our tests of HSE06 on 19 crystals without moments, the electronic permittivity was typically 2% from the measured one, and at worst 35% too low."}, "notes": ["The structure's stability wasn't tested in HSE06."], "caution": "Some of these results are doubtful; see the notes after them.", "structure": {"cell": {"a": 5.976, "b": 5.961, "c": 6.061, "beta": 113.91}, "sites": [["Ge", "2a", 0.1545, 0, 0.1185], ["Ge", "2a", 0.3396, 0.4964, 0.4335], ["Rh", "2a", 0.2621, 0.1305, 0.5487], ["Rh", "2a", 0.2852, 0.6296, 0.0349], ["S", "2a", 0.1532, 0.7449, 0.6224], ["S", "2a", 0.3355, 0.2502, 0.9365]], "relaxed_in": "r²SCAN", "starting_structure": "a guess, made by putting other elements into a known structure and scaling its cell"}, "values": {"electronic_permittivity": null, "refractive_index": null, "principal_refractive_indices": null, "birefringence": null, "reflectance_below_the_gap": null, "electronic_polarisability_Å3_per_formula_unit": null, "electronic_permittivity_tensor": null, "born_charges_e": null}, "ground_state": {"method": "r²SCAN", "program": "dft", "energy_above_hull_meV_per_atom": 16, "magnetic_order": "none"}, "notes_on_the_results": {"notes": ["Those differ slightly, which adds to the error of any difference between the runs, and can by itself fail a check.", "The numbers that follow are only as calculated, and are too unsure to count as results. The response to a field didn't converge with the k-points of our usual mesh, and no finer one was run.", "Electronic permittivity ε∞, with the ions held: 16.45 along b, and from 16.42 to 16.75 in the plane of a and c, with a mean of 16.54. Well below the gap and above the vibrations, the mean gives a refractive index of 4.067, and the birefringence is 0.040.", "Born charges in e, as means over directions: Ge1 +3.07 (principal values +2.52, +2.98 and +3.70), Ge2 +3.67 (principal values +3.36, +3.44 and +4.21), Rh1 −3.06 (principal values −3.93, −2.88 and −2.37), Rh2 −3.67 (principal values −4.86, −3.21 and −2.94), S1 +0.27 (principal values −0.05, +0.13 and +0.73), S2 −0.28 (principal values −1.54, −0.11 and +0.82).", "Where the gap without exact exchange is narrow or closed, as it is here, HSE06's electronic permittivity can be far off.", "The remaining notes are on the crystal's structure and ground state.", "The crystal lies 16 meV per atom above another structure of this formula, one built by analogy in space group Pbca.", "At its size, the gap in r²SCAN is typically 20 to 40% too narrow, by our tests, and can be under half the real one."]}, "run_times": {"this_property": ["HSE06 single point (12 atoms, 48 k-points): 95 s on 16 vCPUs (Intel Xeon).", "HSE06 DFPT permittivity and Born charges with their ground state (12 atoms, 48 k-points): 20 min on 16 vCPUs (Intel Xeon).", "r²SCAN DFPT permittivity and Born charges with their ground state (12 atoms, 48 k-points): 57 s on 16 vCPUs (AMD EPYC).", "r²SCAN DFPT permittivity and Born charges with their ground state (12 atoms, 192 k-points, further k-points of its own for the field's response): 3.0 min on 16 vCPUs (Intel Xeon).", "Together these used 6.9 vCPU-hours."]}}